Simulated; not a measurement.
{"formula": "TiTaNiPd", "space_group": "P4mm", "property": "plasma frequency and Fermi velocity", "method": {"name": "r²SCAN", "program": "The DFT code and BoltzTraP2 26.3.1", "known_error": "In our tests on 28 metals, its plasma frequencies missed the measured ones by 13% in the median and were mostly too high, most of all in the magnets Fe and FeSn, at 1.7 and 2.6 times the measured."}, "notes": ["BoltzTraP2 interpolated the bands from 780 irreducible k-points. The sums over the Fermi surface are at 300 K, without spin–orbit coupling. The plasma frequency is Drude's, unscreened. All electrons are taken to have one mean free path λ, which isn't calculated. Correlations that make electrons heavier are left out."], "values": {"plasma_frequency_eV": 4.36, "rms_fermi_velocity_1e5_m_per_s": 4.75, "resistivity_times_mean_free_path_1e-16_ohm_m2": 12.8, "lowest_plasma_frequency_eV": 3.48, "highest_plasma_frequency_eV": 4.74, "resistivity_times_mean_free_path_along_best_axis_1e-16_ohm_m2": 10.9, "resistivity_times_mean_free_path_along_worst_axis_1e-16_ohm_m2": 19.4}, "structure": {"cell": {"a": 3.146, "c": 6.008}, "sites": [["Ti", "1a", 0, 0, 0], ["Ta", "1b", 0.5, 0.5, 0.2982], ["Ni", "1a", 0, 0, 0.5072], ["Pd", "1b", 0.5, 0.5, 0.7636]], "relaxed_in": "r²SCAN", "starting_structure": "a calculated one from the Alexandria database"}, "ground_state": {"method": "r²SCAN", "program": "dft", "energy_above_hull_meV_per_atom": 49, "magnetic_order": "none"}, "notes_on_the_results": {"notes": ["The plasma frequency is 4.74 eV in the ab plane and 3.48 along c, with a root mean square of 4.36. On their own k-mesh, these sums have 0.48 states per eV and atom at the Fermi level.", "The resistivity times λ is 10.9 × 10⁻¹⁶ Ω m² in the ab plane and 19.4 along c, with a harmonic mean of 12.8."]}, "run_times": {"this_property": ["r²SCAN single point with band energies, 5 runs (4 atoms, 810 k-points): from 12 s (bands at 126 k-points) to 19 s (bands at 320 k-points) on 4 vCPUs (AMD EPYC), summing to 83 s.", "BoltzTraP2, band interpolation and Boltzmann transport, 3 runs (4 atoms, 4 bands): from 4 s (126 irreducible k-points) to 6 s (780 irreducible k-points) on 4 vCPUs (Intel Xeon), summing to 15 s.", "Together these used 6.5 vCPU-minutes."]}}